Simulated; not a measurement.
{"formula": "Nb2OsPtSn2", "space_group": "I-42d", "property": "effective masses", "method": {"name": "r²SCAN without spin–orbit coupling or phonons, as the bare bands' conductivity masses, averaged over each edge's carriers at 300 K", "program": "The DFT code and BoltzTraP2 26.3.1", "known_error": "We have no test on the edges of a gap that may lie between d levels, whose masses depend strongly on the functional."}, "notes": ["A carrier's mass is the harmonic mean over directions.", "The distance to the next band is the least at one k-point, among the states within 0.1 eV of the edge.", "Spin–orbit coupling on its heavy atoms can change the masses markedly.", "Spin–orbit coupling splits a degenerate valence top, and can make the holes' density-of-states mass lighter.", "Coordinates of k are in the reciprocal axes of the conventional cell.", "The remaining notes are on the crystal's structure and ground state.", "In an intermetallic compound, boride, carbide or silicide of a transition metal, the gap in r²SCAN can be too wide as well as too narrow."], "values": {"electron_mass_mₑ": 0.3, "electron_masses_by_direction_mₑ": {"in the ab plane": 0.31, "along c": 0.29}, "electron_density_of_states_mass_mₑ": 0.69, "effective_density_of_conduction_states_at_300_K_per_cm3": 1.4e+19, "conduction_bottom_at": "zone-boundary point k = (0, 0, 1)", "distance_to_the_next_conduction_band_eV": 0.0, "hole_mass_mₑ": 0.96, "hole_masses_by_direction_mₑ": {"in the ab plane": 0.68, "along c": 4.9}, "hole_density_of_states_mass_mₑ": 2.8, "effective_density_of_valence_states_at_300_K_per_cm3": 1.2e+20, "valence_top_at": "zone-boundary point k = (0.5, 0.5, 0)", "distance_to_the_next_valence_band_eV": 0.0}, "structure": {"cell": {"a": 6.234, "c": 12.439}, "sites": [["Nb", "8d", 0.2405, 0.25, 0.125], ["Os", "4a", 0, 0, 0], ["Pt", "4b", 0, 0, 0.5], ["Sn", "8d", 0.7499, 0.25, 0.125]], "relaxed_in": "r²SCAN", "starting_structure": "a calculated one from the Open Quantum Materials Database"}, "ground_state": {"method": "r²SCAN", "program": "dft", "energy_above_hull_meV_per_atom": 0, "magnetic_order": "none"}, "notes_on_the_results": {"notes": ["Two bands meet at the conduction bottom, to within 5 meV.", "Two bands meet at the valence top, to within 5 meV."]}, "run_times": {"this_property": ["r²SCAN single point with band energies (12 atoms, 5×5×5 k-mesh, bands at 30 k-points): 14 s on 4 vCPUs (AMD EPYC).", "r²SCAN single point with band energies, 5 runs (12 atoms, 5×5×5 k-mesh): from 12 s (bands at 250 k-points) to 42 s (bands at 182 k-points) on 16 vCPUs, summing to 1.7 min.", "BoltzTraP2, band interpolation and Boltzmann transport (12 atoms, 9 bands, 631 irreducible k-points): 16 s on 4 vCPUs (Intel Xeon).", "Together these used 29 vCPU-minutes."]}}